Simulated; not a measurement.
{"property": "capture of carriers at a defect's level", "host": "monoclinic HfO₂", "formula": "HfO2", "space_group": "P2_1/c", "defect": "Ca on a site of Hf next to La on a site of Hf", "symbol": "Ca_Hf–La_Hf", "level": "(0/-1)", "method": "Every value is calculated by DFT, and not measured, in our plane-wave PAW DFT code. Each is under its method's name: the screened hybrid HSE06; DD-r²SCAN, which is r²SCAN with a share of 1/ε∞ = 0.22 of unscreened exact exchange; the middle-range hybrid HISS; or plain r²SCAN, whose gap is too narrow. The cell has 144 sites, on r²SCAN's lattice, with one mean-value k-point and smooth cutoffs centred on 510 eV (HSE06 and HISS) and 540 eV (DD-r²SCAN and r²SCAN). Each charge's start came from a search of many sites, shapes and spins in r²SCAN and HSE06, on an earlier build. HSE06 relaxed those starts. To find two states that a downhill path joins, one charge's structure is then given the other charge and relaxed. Each method relaxed both states at those spins, and followed each along the line through the minima, with closed shells kept unpolarised. Lower electronic states were searched for at both minima's structures, and not at the other points. The points take a looser SCF tolerance than the default, which moved a test's energy by under 0.2 meV. Where the carrier leaves its orbital on the defect, the difference of the two curves is extended as a straight line. Levels have Kumagai and Oba's correction (Phys. Rev. B 89, 195205), and count from that method's own band edges. The ions beyond the cell are added, as a second vibration that a point charge displaces, to the relaxation energies, Huang–Rhys factors, light, barriers and cross-sections. Cross-sections follow Alkauskas, Yan and Van de Walle (Phys. Rev. B 90, 075202), on each method's anharmonic curves. All take HSE06's electron–phonon coupling with the bands within 26 meV of the edge, uncorrected for the cell's charge, and a point charge's Sommerfeld factor at HSE06's harmonic mean mass. That analysis is by our own code. There is no spin–orbit coupling, dispersion term, vibrational entropy or narrowing of the gap by vibrations.", "lab_check": {"result": "This kind missed most of the marks that were set before it was compared with measurements. Only its levels passed. The figures are HSE06's, mostly for Si, Ge and GaN, and no gate oxide or silicon nitride was checked.", "levels": "Passed in HSE06 and DD-r²SCAN, and missed in the other two. 55 of 57 were found, and missed by 0.13 eV on average (10% of the gap), and by up to 0.67. DD-r²SCAN's missed by 0.13, HISS's by 0.18 and r²SCAN's by 0.28. Differences within a host missed by 0.14 eV, which is 90% of their mean size, though those over 0.2 eV had the right sign in 93% of pairs. The only three in oxides (Ga₂O₃ and ZnO) were all about 0.4 eV too shallow (34 to 71% of their depth). HSE06's gaps of GaN and AlN are 8% too narrow, and the other hybrids' 5 to 16% too wide. Oxides' gaps may be further off.", "relaxation_energies": "Missed. 20 were too large by 0.17 eV on average (53% of the measured mean), as an offset and not a factor, and the other hybrids' were larger still. In GaN about 0.07 eV of that comes from how the measured ones are defined. Changes within a host were good to 28%, and those over 0.1 eV had the right sign in 96% of pairs. Ten phonon energies were 37% too low, largely as they leave out the ions beyond the cell.", "light": "Missed. All 16 energies were too low, by 0.45 eV on average (17%; DD-r²SCAN's missed by 12% and HISS's by 11%) and by up to 1.3 in ZnO, though changes over 0.2 eV within a host all had the right sign. Ten widths in GaN were within 11% on average, but their order was unreliable.", "cross_sections": "Missed badly. 30 of 44 got a value. The 16 that release under three times their relaxation energy were off by a median factor of 10, and by up to 10⁵. The other 14 were off by a median factor of about 6,000, and by up to 10¹⁰ or more, nearly all too low, as were all 7 at attractive centres.", "barriers": "Missed. The cross-sections' own had a value for only 11, which missed by 0.02 eV on average, or as much as their size. Of the 16 classical barriers on the curves, 8 were under 0.1 eV, and the rest were 0.12 to 2.3 eV. So a high barrier or a small cross-section here doesn't show that the real capture is slow."}, "known_error": "A random sample, of 69 levels of 25 defects, was repeated in HSE06 in a cell about twice as large, at one k-point. In gaps over 2 eV the levels moved by 0.3% of the gap on average, the relaxation energies by 1.5% of their mean and the barriers by 5% of theirs. In narrower gaps those were 1.3%, 7% and 27%, the last mostly in a few cases. Cross-sections typically moved under twofold, but at worst by over 10⁵ (in Ge). By the later, fuller set of those repeats, about one in nine distances between the minima, and one in seven Huang–Rhys factors, moved by 10% or more. Searching 26 crossings in all coordinates changed their barriers by about 20% of their mean, and lowered 5 by over 0.1 eV. In a small cell, VASP's HSE06 repeated 172 sums of the two relaxation energies to 0.3% of their mean in the wider gaps, and to 0.5% in the narrower. In one more it ended in another electronic state, and was 55% higher. A barrier that rests on an extended curve is rough. Searching 61 defects again, with three times the random moves, found a lower state at 7 of their 183 stable charges (4%).", "definitions": "Q is the mass-weighted distance along the straight line from the higher charge's minimum (x = 0) to the lower's (x = 1). A charge's relaxation energy is its energy at the other's structure above its own minimum. Its phonon energy is from the cell's curvature along Q about that minimum, and its Huang–Rhys factor counts the phonons in its relaxation. A barrier on the curves is the least classical energy at which the two states meet, with the carrier at its band's edge. Tunnelling or a crossing off the line can make a real activation energy far lower, and a repulsive centre's field adds to it. Marcus's is (released − λ)²/4λ, for the mean relaxation energy λ, where the two are within twofold. A capture is inverted if it releases more than the final charge's relaxation energy. Light's energies are vertical ones, between the level and that band's edge. They're given where they lie in the gap and both charges keep the carrier on the defect, and don't show that it glows. A width is at half height, for a Gaussian. It takes one vibration along the line for all those in the cell, and so is narrower than they would give wherever soft and stiff ones both take part. A cross-section is for direct capture by many phonons alone, into one final structure, and is the coefficient over √(3kT/m), with the density-of-states mass. It leaves out capture through excited or hydrogen-like states, other vibrations, Auger capture and light, so a real one can be far larger. The carrier is taken to be in its band, though many oxides trap holes by themselves. A host's atom between the sites, with an empty site beside it, has sometimes just swung aside by about 1 Å, with its bonds whole. A small v is a vacancy.", "notes_with_values_in_HSE06_unless_they_name_another_method": ["In this host HSE06 traps a hole with no defect, about 0.11 eV from its band's edge. So a defect binds one only by as much as its level is deeper than that.", "Some of these results are doubtful; see the notes after them."], "band_gap_eV": {"HSE06": 5.72, "DD-r²SCAN": 6.58, "HISS": 6.58, "r²SCAN": 4.59}, "level_above_valence_band_eV": {"HSE06": 0.5, "DD-r²SCAN": 0.98, "HISS": 1.0}, "distance_between_the_minima_u½Å": {"HSE06": 3.25, "DD-r²SCAN": 3.45, "HISS": 3.6}, "longest_move_of_an_atom_Å": {"HSE06": 0.14, "DD-r²SCAN": 0.15, "HISS": 0.16}, "part_of_each_relaxation_energy_from_ions_beyond_the_cell_eV": 0.28, "states": [{"charge": 0, "net_spin_μB": 1, "structure_in_HSE06": "One O lies between the sites, with 1 O at 1.44 Å, 1 Hf at 2.19 Å, 1 Ca at 2.29 Å and 1 La at 2.45 Å. One Ca lies on a 7-fold site of Hf, with 7 O at 2.21 to 2.40 Å. One La lies on a 7-fold site of Hf, with 7 O at 2.25 to 2.45 Å. A 3-fold site of O is empty, 1.69 Å from the O, 2.21 Å from the Ca and 1.90 Å from the La.", "relaxation_is_a_rough_one_from_an_extended_curve_in": "HSE06, DD-r²SCAN and HISS", "relaxation_energy_eV": {"HSE06": 1.0, "DD-r²SCAN": 1.07, "HISS": 1.33}, "phonon_energy_meV": {"HSE06": 25, "DD-r²SCAN": 26, "HISS": 27}, "Huang_Rhys_factor": {"HSE06": 32.0, "DD-r²SCAN": 34.0, "HISS": 43.0}}, {"charge": -1, "net_spin_μB": 0, "structure_in_HSE06": "One O lies between the sites, with 1 O at 1.44 Å, 1 Hf at 2.20 Å, 1 Ca at 2.28 Å and 1 La at 2.45 Å. One Ca lies on a 7-fold site of Hf, with 7 O at 2.20 to 2.40 Å. One La lies on a 7-fold site of Hf, with 7 O at 2.24 to 2.45 Å. A 3-fold site of O is empty, 1.69 Å from the O, 2.20 Å from the Ca and 1.88 Å from the La.", "relaxation_energy_eV": {"HSE06": 1.26, "DD-r²SCAN": 1.37, "HISS": 1.48}, "phonon_energy_meV": {"HSE06": 29, "DD-r²SCAN": 29, "HISS": 29}, "Huang_Rhys_factor": {"HSE06": 37.0, "DD-r²SCAN": 41.0, "HISS": 45.0}}], "electron_capture": {"reaction": "Ca_Hf–La_Hf(0) + e⁻ → Ca_Hf–La_Hf(-1)", "centre": "neutral", "energy_released_eV": {"HSE06": 5.22, "DD-r²SCAN": 5.6, "HISS": 5.57}, "barrier_on_the_curves_eV": {"HSE06": "over 2.5", "DD-r²SCAN": "over 2.5", "HISS": "over 2.5"}, "Marcus's_barrier_eV": {"HSE06": "over 2.5", "DD-r²SCAN": "over 2.5", "HISS": "over 2.5"}, "emitted_light_eV": {"HSE06": 3.96, "DD-r²SCAN": 4.22, "HISS": 4.09}, "its_width_at_0_K_eV": {"HSE06": 0.54, "DD-r²SCAN": 0.55, "HISS": 0.56}, "doubts_on_the_cross_section": "In HSE06 the capture releases over three times its relaxation energy, where one vibration gives far too little, and other routes usually take over.", "direct_multiphonon_cross_section_at_300_K_cm²": {"HSE06": "under 1e-24", "DD-r²SCAN": "under 1e-24", "HISS": "under 1e-24"}, "in_HSE06": {"coupling_eV_per_u½Å": 0.013, "coupling_taken_at": "Ca_Hf–La_Hf(0)", "Sommerfeld_factor_at_300_K": 1.0}}, "hole_capture": {"reaction": "Ca_Hf–La_Hf(-1) + h⁺ → Ca_Hf–La_Hf(0)", "centre": "attractive", "energy_released_eV": {"HSE06": 0.5, "DD-r²SCAN": 0.98, "HISS": 1.0}, "barrier_rests_on_an_extended_curve_in": "HSE06, DD-r²SCAN and HISS", "barrier_on_the_curves_eV": {"HSE06": 0.07, "DD-r²SCAN": 0.0, "HISS": 0.02}, "Marcus's_barrier_eV": {"HSE06": 0.09, "DD-r²SCAN": 0.01, "HISS": 0.03}, "absorbed_light_that_frees_the_carrier_eV": {"HSE06": 1.76, "DD-r²SCAN": 2.36, "HISS": 2.48}, "doubts_on_the_cross_section": "A value over 1.4e-14 cm² passes what s-wave scattering allows at 300 K, so it only shows that the capture is very fast.", "direct_multiphonon_cross_section_at_300_K_cm²": {"HSE06": 1.5e-13, "DD-r²SCAN": 2.2e-12, "HISS": 9.4e-13}, "its_range_among_the_hybrids_in_decades": 1.2, "in_HSE06": {"coupling_eV_per_u½Å": 0.057, "coupling_taken_at": "Ca_Hf–La_Hf(0)", "Sommerfeld_factor_at_300_K": 15.0, "coefficient_at_300_K_cm³_per_s": 1e-06, "cross_section_cm²": {"150 K": 1.4e-13, "450 K": 1.5e-13}, "its_activation_energy_near_300_K_eV": 0.0}}, "agreement_between_methods": {"the_level_lies": {"in the gap's lower half": "HSE06, DD-r²SCAN and HISS"}, "the_lower_barrier_on_the_curves_is": {"the hole's": "HSE06, DD-r²SCAN and HISS"}, "the_electron's_capture_is": {"inverted": "HSE06, DD-r²SCAN and HISS"}, "the_hole's_capture_is": {"not inverted": "HSE06, DD-r²SCAN and HISS"}, "range_of_λ_among_the_hybrids_as_percent_of_its_mean": 22}, "atoms_in_HSE06": {"orbital_that_takes_the_carrier": "By Löwdin's projections at x = 0.5 and one k-point, which can make like atoms differ, it has 54% on O13 (mostly p), 8% on O14 (mostly p), 6% on O11 (mostly p) and 5% on O15 (mostly p), and 14% on the half of the atoms that is furthest from the defect.", "bonds_and_near_distances_that_change_most_Å_from_0_to_-1": ["Hf4–O13 2.195 → 2.046", "Hf4–O12 2.172 → 2.305", "Hf3–O13 2.281 → 2.162", "O13–Hf5 2.132 → 2.028", "O16–Hf5 2.159 → 2.242", "Hf5–O18 2.084 → 2.160"], "columns": "atom | place at x = 0, in Å from the defect's middle | move to x = 1, in Å | moments at x = 0 and 1, in μB | Bader charges likewise", "nearest_atoms": ["Ca1 | -1.25 -1.55 0.02 | 0.01 0.01 0.01 | 0.00 0.00 | 1.59 1.58", "La1 | 1.59 1.10 -0.33 | -0.01 -0.01 -0.01 | 0.00 0.00 | 2.18 2.18", "O1 | -0.32 0.30 0.98 | 0.00 0.01 0.00 | 0.00 0.00 | -0.73 -0.73", "O2 | -0.38 -0.71 2.01 | 0.01 0.01 0.00 | 0.00 0.00 | -0.75 -0.76", "Hf1 | -1.65 0.87 2.63 | -0.01 0.00 0.00 | 0.00 0.00 | 2.77 2.76", "O3 | 0.78 -2.35 0.30 | 0.01 0.00 0.00 | 0.00 0.00 | -1.38 -1.38", "O4 | -2.04 -2.96 -1.53 | 0.10 0.01 0.04 | 0.03 0.00 | -1.39 -1.40", "O5 | -2.39 -3.03 1.27 | 0.01 0.01 0.01 | 0.00 0.00 | -1.40 -1.40", "O6 | 0.48 2.93 0.39 | 0.02 0.01 -0.04 | 0.00 0.00 | -1.34 -1.34", "O7 | 2.52 -0.38 1.17 | 0.00 0.00 0.00 | 0.00 0.00 | -1.39 -1.39", "O8 | -2.18 -0.22 -1.65 | -0.04 -0.02 0.00 | 0.00 0.00 | -1.42 -1.42", "O9 | 0.86 1.89 -2.41 | -0.01 -0.02 -0.01 | 0.00 0.00 | -1.36 -1.37", "Hf2 | -0.85 0.91 -2.77 | -0.03 -0.03 0.00 | 0.00 0.00 | 2.70 2.70", "O10 | -2.90 -0.18 1.11 | 0.00 0.00 0.01 | 0.00 0.00 | -1.40 -1.40", "Hf3 | -3.44 -4.02 -0.34 | 0.00 0.05 -0.06 | 0.00 0.00 | 2.77 2.77", "Hf4 | -2.89 -1.71 -3.03 | -0.08 -0.10 0.04 | 0.00 0.00 | 2.77 2.76", "O11 | -4.59 -2.44 0.26 | -0.01 0.01 0.06 | 0.05 0.00 | -1.34 -1.36", "O12 | -1.89 -0.23 -4.27 | 0.00 0.00 0.00 | 0.00 0.00 | -1.40 -1.40", "O13 | -4.32 -3.19 -2.27 | 0.08 -0.06 0.00 | 0.74 0.00 | -0.87 -1.36", "O14 | -4.69 -5.72 -3.26 | -0.05 -0.12 0.01 | 0.06 0.00 | -1.33 -1.36", "O15 | -4.67 -0.72 -3.25 | -0.01 0.04 -0.04 | 0.04 0.00 | -1.34 -1.36", "O16 | -7.07 -5.40 -4.19 | 0.02 0.02 0.00 | 0.00 0.00 | -1.41 -1.41", "O17 | -3.71 -2.47 -4.83 | 0.00 0.03 -0.04 | 0.03 0.00 | -1.35 -1.36", "O18 | -7.49 -5.54 -1.58 | 0.03 0.03 0.00 | 0.00 0.00 | -1.40 -1.41", "Hf5 | -6.04 -4.42 -2.56 | 0.13 0.06 0.01 | 0.00 0.00 | 2.75 2.76"]}, "curves_in_HSE06": {"columns": "x | Q in u½Å | the cell's energy in eV above its own minimum, of Ca_Hf–La_Hf(0) | of Ca_Hf–La_Hf(-1). Brackets mark a point that the curve leaves out, as one charge's electrons are changing their state there or before it, and a dash one that wasn't obtained.", "points": ["-1.73 | -5.64 | 2.605 | 6.726", "-1.28 | -4.17 | 1.405 | 4.769", "-0.85 | -2.77 | 0.608 | 3.195", "-0.44 | -1.43 | 0.158 | 1.968", "0.00 | 0.00 | 0.000 | 0.972", "0.25 | 0.81 | 0.047 | 0.555", "0.50 | 1.63 | 0.172 | 0.251", "0.75 | 2.44 | (0.323) | 0.064", "1.00 | 3.25 | (0.391) | 0.000", "1.37 | 4.47 | (0.529) | 0.148", "1.75 | 5.68 | (0.964) | 0.611", "2.12 | 6.89 | (1.734) | 1.413", "2.50 | 8.13 | (2.902) | 2.615"]}, "host_crystal": {"primitive_cell_Å": ["5.1136 0.0000 -0.0068", "0.0000 5.1816 0.0000", "-0.8647 0.0000 5.2237"], "supercell_matrix": [[-1, 2, -1], [1, 2, 1], [2, -1, -1]], "nearest_image_Å": 12.4, "means_over_directions_in_r²SCAN": {"optical_permittivity": 4.55, "static_permittivity": 17.6, "mean_longitudinal_optical_phonon_meV": 83}, "masses_of_one_band_and_valley_in_HSE06": {"electron": {"density_of_states": 1.6, "harmonic_mean": 1.3}, "hole": {"density_of_states": 3.1, "harmonic_mean": 2.7}}}, "notes_on_the_results": {"notes_with_values_in_HSE06_unless_they_name_another_method": ["This Ca_Hf–La_Hf(0) lies 0.31 eV above the lowest that was found at that charge, and so is metastable. The level between the two charges' lowest states is at 0.81 eV from the valence band's edge.", "In r²SCAN a carrier spread over the cell on relaxing, so there are no values.", "With no defect, this host traps two holes in HSE06 as an O–O bond, and this level is little deeper than that, if at all. "]}, "run_times": ["HSE06 relaxation and search for lower electronic states in our DFT code, 4 runs (144 atoms): 30 to 53 s each on one H100.", "HSE06 in our DFT code: both charges' relaxations, the points of both curves, and the searches for lower electronic states (144 atoms): 303 s on one H100.", "HSE06 relaxation of the perfect supercell, and band edges in the primitive cell, in our DFT code (144 atoms): 19 s on one H200.", "HSE06 electron–phonon couplings with the band edges in our DFT code (144 atoms): 131 s on one H100.", "DD-r²SCAN in our DFT code: both charges' relaxations, the points of both curves, and the searches for lower electronic states (144 atoms): 330 s on one H100.", "DD-r²SCAN relaxation of the perfect supercell, and band edges in the primitive cell, in our DFT code (144 atoms): 17 s on one H200.", "HISS in our DFT code: both charges' relaxations, the points of both curves, and the searches for lower electronic states (144 atoms): 322 s on one H100.", "HISS relaxation of the perfect supercell, and band edges in the primitive cell, in our DFT code (144 atoms): 49 s on one H200.", "r²SCAN in our DFT code: both charges' relaxations, the points of both curves, and the searches for lower electronic states (144 atoms): 1,448 s on 32 vCPUs (AMD EPYC 9755).", "r²SCAN relaxation of the perfect supercell, and band edges in the primitive cell, in our DFT code (144 atoms): 20 s on 32 vCPUs (AMD EPYC)."]}